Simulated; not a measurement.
{"formula": "Si", "space_group": "Fd-3m", "property": "the optical frequencies, with the atoms that move in each", "method": {"name": "lattice dynamics at Γ, starting from the crystal as relaxed in LDA", "program": "our DFT code", "run_in": "LDA", "as_run": ["Our DFT code calculated the vibrations at Γ by perturbation theory in LDA, for the relaxed crystal."], "in_general": "The harmonic frequencies at the zone centre of the primitive cell are calculated in the ground state's own method and magnetic order, for a metal or an insulator. They leave out the longitudinal shift, anharmonicity and the rest of the zone, so they can't show that a crystal is stable. Against 15 or more crystals' measurements, r²SCAN's and HSE06's highest frequency was typically 2 or 3% off, more if soft. Our DFT code gives the force constants, or VASP the forces on displaced atoms, from which our own scripts take them. The scripts impose the crystal's symmetry and the acoustic sum rule, and find the modes."}, "notes": ["Our DFT code calculated the vibrations at Γ by perturbation theory in LDA, for the relaxed crystal."], "values": {"lowest_optical_vibration_at_Γ_in_cm⁻¹": 514, "highest_vibration_at_Γ_without_the_longitudinal_shift_in_cm⁻¹": 514}, "structure": {"origin_choice": 2, "cell": {"a": 5.402}, "sites": [["Si", "8a", 0.125, 0.125, 0.125]], "relaxed_in": "LDA", "starting_structure": "a measured one from the Crystallography Open Database"}, "notes_on_the_results": {"notes": ["Optical vibrations at Γ in cm⁻¹: 514 (×3).", "The root mean square of all the frequencies at Γ, with the three acoustic ones as zero, is 363 cm⁻¹."]}, "run_times": {"this_calculation": ["Our DFT code, LDA DFPT Γ-point phonons with their ground state (2 atoms, 7×7×7 k-mesh): 1 s on 4 vCPUs (Intel Xeon)."]}}